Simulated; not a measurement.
{"material": "amorphous B₀.₇Hf₀.₃O₁.₆₅ on GaN", "family": "amorphous insulators on GaN and silicon carbide", "design": {"channel": "GaN", "host": "B", "guest": "Hf", "share": 0.3, "nitrogen": 0}, "what": "one cell of amorphous B₀.₇Hf₀.₃O₁.₆₅", "formula": "Hf13B30O71", "method": "Quenched from the melt with the learned potential PET-MAD, which also gave the vibrations, and relaxed with its cell in r²SCAN (our DFT code). The gap with vibrations is from one snapshot, so its difference from the gap at rest is noisy. A gap is at Γ. It passes over one filled level for every 20 anions, and up to as many empty ones that are spread over fewer than ten atoms. The optical permittivity is from r²SCAN in VASP.", "check_against_measurements": {"summary": "Barriers for holes were compared with 18 photoemission values from three groups, mostly of simple oxides on GaN. A change of insulator within one group's values was 0.63 eV off, against 1.03 eV for predicting no change, but among the metal oxides alone it was hardly better than predicting no change. Barriers for electrons failed the same check (1.6 eV off, no better than no change), and oxynitrides, the interface's own dipole and the other properties are unchecked.", "properties": {"barrier for holes": {"bar": "missed, with an error in a change of 0.63 eV, where 0.5 was allowed and predicting no change gives 1.03", "least_change_taken_as_resolved": "0.65 eV"}}, "failed": {"barrier for electrons": "an error in a change of 1.63 eV, against a bar of 0.50 and 1.60 for predicting no change"}}, "caveats": ["The hybrid's gaps of these glasses can miss those of real films by about 2 eV either way. Silica's is 9.9 eV against a measured 8.9 (Afanas'ev and Stesmans, 2000), and MgO's barriers on GaN are 2.3 eV for holes and 0.1 for electrons, against a measured 1.2 and 2.8 (Supardan and colleagues, 2019)."], "caution": "Some of these results are doubtful; see the notes after them.", "quench_ps": 14.1, "partly_crystallised": false, "density_g_cm3": 3.938, "optical_permittivity_zz": 2.575, "gap_ev": {"r2scan": 4.93, "hse06": 6.132, "dielectric_dependent_pbe0": 8.324, "dielectric_dependent_pbe0_with_vibrations": 8.186}, "cations": {"B": {"anions_around": 3.0, "median_bond_angstrom": 1.368}, "Hf": {"anions_around": 6.154, "median_bond_angstrom": 2.087}}, "largest_force_left_ev_angstrom": 0.047, "structure_from_learned_potential": {"lattice_angstrom": [[11.684, 0.0, 0.0], [0.0, 11.684, 0.0], [0.0, 0.0, 11.684]], "sites_fractional": [["O", 0.911, 0.9037, 0.6761], ["O", 0.7803, 0.8198, 0.9851], ["Hf", 0.4254, 0.3605, 0.414], ["B", 0.0051, 0.8846, 0.7374], ["B", 0.0207, 0.0425, 0.9436], ["O", 0.2865, 0.8203, 0.1151], ["O", 0.4668, 0.532, 0.9399], ["B", 0.0183, 0.7556, 0.1805], ["B", 0.8625, 0.5488, 0.1999], ["O", 0.9016, 0.0954, 0.2193], ["B", 0.7884, 0.6448, 0.3695], ["O", 0.2239, 0.1496, 0.6793], ["O", 0.1879, 0.1971, 0.4304], ["B", 0.4829, 0.5872, 0.0421], ["B", 0.348, 0.8432, 0.2115], ["B", 0.728, 0.8648, 0.3888], ["Hf", 0.9383, 0.7655, 0.9705], ["O", 0.2508, 0.7533, 0.9265], ["B", 0.5483, 0.4655, 0.8876], ["O", 0.0183, 0.5676, 0.7196], ["O", 0.5195, 0.2327, 0.3127], ["O", 0.0098, 0.1568, 0.9194], ["Hf", 0.3679, 0.1074, 0.75], ["B", 0.8432, 0.0591, 0.3141], ["O", 0.7842, 0.6069, 0.1299], ["O", 0.0842, 0.7823, 0.2721], ["O", 0.9398, 0.5991, 0.9103], ["B", 0.1889, 0.736, 0.2884], ["O", 0.5784, 0.1639, 0.7144], ["B", 0.3893, 0.3714, 0.6722], ["O", 0.9311, 0.8251, 0.1495], ["O", 0.6423, 0.8773, 0.143], ["Hf", 0.6047, 0.8151, 0.9717], ["O", 0.6399, 0.5102, 0.8319], ["O", 0.0388, 0.6728, 0.0978], ["Hf", 0.3006, 0.4969, 0.2225], ["B", 0.6839, 0.5603, 0.0905], ["O", 0.4509, 0.0651, 0.6041], ["O", 0.6623, 0.4494, 0.0855], ["O", 0.9389, 0.9758, 0.9935], ["O", 0.7708, 0.3706, 0.901], ["O", 0.0234, 0.357, 0.9448], ["O", 0.1089, 0.9427, 0.7167], ["B", 0.5726, 0.8733, 0.2396], ["Hf", 0.3353, 0.6061, 0.5671], ["O", 0.926, 0.4577, 0.1594], ["O", 0.1775, 0.5653, 0.9217], ["O", 0.4039, 0.5961, 0.1231], ["O", 0.2025, 0.6653, 0.7494], ["O", 0.7927, 0.3805, 0.4135], ["Hf", 0.0627, 0.5007, 0.0244], ["B", 0.9314, 0.5588, 0.7965], ["O", 0.1705, 0.5637, 0.5839], ["O", 0.2163, 0.6282, 0.2895], ["Hf", 0.6821, 0.2451, 0.3859], ["O", 0.8897, 0.2521, 0.0543], ["O", 0.7863, 0.7579, 0.3707], ["O", 0.439, 0.7973, 0.9839], ["O", 0.6866, 0.162, 0.8835], ["B", 0.549, 0.1246, 0.6019], ["B", 0.5401, 0.7219, 0.7281], ["O", 0.4549, 0.879, 0.2207], ["B", 0.282, 0.852, 0.4409], ["O", 0.3856, 0.5241, 0.4258], ["O", 0.994, 0.0696, 0.5322], ["O", 0.3837, 0.3012, 0.7694], ["O", 0.6083, 0.9752, 0.9162], ["O", 0.3962, 0.3122, 0.5713], ["O", 0.8173, 0.1287, 0.4036], ["O", 0.0646, 0.29, 0.2983], ["O", 0.5966, 0.639, 0.0576], ["O", 0.7127, 0.0856, 0.0585], ["B", 0.7491, 0.4599, 0.8342], ["B", 0.6641, 0.0674, 0.9527], ["B", 0.1269, 0.5959, 0.6855], ["Hf", 0.6981, 0.2849, 0.0372], ["O", 0.3884, 0.4844, 0.6803], ["O", 0.3091, 0.7626, 0.5023], ["B", 0.973, 0.2563, 0.9675], ["Hf", 0.158, 0.0792, 0.5439], ["O", 0.1238, 0.993, 0.9147], ["B", 0.7059, 0.4578, 0.4277], ["O", 0.2565, 0.3595, 0.3394], ["B", 0.1665, 0.2825, 0.3558], ["O", 0.7443, 0.9156, 0.4948], ["O", 0.6076, 0.7551, 0.8059], ["O", 0.0039, 0.8087, 0.8262], ["B", 0.5021, 0.2893, 0.2058], ["Hf", 0.8123, 0.953, 0.1199], ["O", 0.5999, 0.401, 0.4407], ["B", 0.4506, 0.2753, 0.8666], ["O", 0.4716, 0.6927, 0.6522], ["O", 0.8752, 0.5878, 0.3078], ["O", 0.2425, 0.9536, 0.4668], ["O", 0.2784, 0.823, 0.3111], ["O", 0.2926, 0.9675, 0.8055], ["O", 0.4297, 0.1704, 0.9041], ["O", 0.442, 0.3894, 0.2247], ["B", 0.6843, 0.1498, 0.7626], ["O", 0.7434, 0.272, 0.2208], ["O", 0.7964, 0.9519, 0.2981], ["O", 0.5445, 0.2516, 0.1081], ["B", 0.2121, 0.6597, 0.8673], ["B", 0.1777, 0.9669, 0.8136], ["B", 0.3266, 0.7891, 0.0067], ["O", 0.6172, 0.1539, 0.5146], ["O", 0.7094, 0.5744, 0.4233], ["O", 0.1829, 0.4428, 0.1239], ["Hf", 0.9152, 0.2841, 0.2211], ["O", 0.6116, 0.8653, 0.3463], ["O", 0.5378, 0.3476, 0.8991], ["O", 0.8307, 0.5106, 0.7644], ["O", 0.7768, 0.1182, 0.7049], ["Hf", 0.8409, 0.0219, 0.5779]]}, "structure_after_r2scan": {"lattice_angstrom": [[11.563, -0.161, 0.289], [-0.161, 11.687, -0.242], [0.289, -0.242, 11.811]], "sites_fractional": [["O", 0.8921, 0.9024, 0.6792], ["O", 0.7908, 0.8043, 0.9895], ["Hf", 0.4158, 0.3571, 0.4093], ["B", 0.9896, 0.88, 0.7302], ["B", 0.0249, 0.0416, 0.9398], ["O", 0.288, 0.8219, 0.1202], ["O", 0.4703, 0.5246, 0.9654], ["B", 0.0233, 0.7625, 0.1808], ["B", 0.8748, 0.5546, 0.2048], ["O", 0.9065, 0.0971, 0.2133], ["B", 0.7896, 0.6568, 0.362], ["O", 0.2021, 0.1548, 0.6761], ["O", 0.181, 0.1893, 0.4228], ["B", 0.4904, 0.5846, 0.0641], ["B", 0.3493, 0.8449, 0.2142], ["B", 0.7207, 0.8752, 0.3866], ["Hf", 0.9532, 0.768, 0.9697], ["O", 0.2555, 0.7602, 0.9318], ["B", 0.551, 0.4611, 0.9033], ["O", 0.0303, 0.5582, 0.7197], ["O", 0.5087, 0.228, 0.3081], ["O", 0.0131, 0.156, 0.928], ["Hf", 0.3475, 0.1183, 0.7385], ["B", 0.8451, 0.069, 0.3104], ["O", 0.7936, 0.6016, 0.1379], ["O", 0.0849, 0.788, 0.2736], ["O", 0.9587, 0.5975, 0.9139], ["B", 0.1842, 0.7363, 0.2948], ["O", 0.5553, 0.1452, 0.7149], ["B", 0.3847, 0.3883, 0.6711], ["O", 0.9403, 0.8332, 0.1498], ["O", 0.6476, 0.876, 0.1436], ["Hf", 0.6165, 0.7961, 0.9745], ["O", 0.6538, 0.5058, 0.8612], ["O", 0.0469, 0.6774, 0.0985], ["Hf", 0.2994, 0.4996, 0.2371], ["B", 0.6929, 0.5508, 0.102], ["O", 0.4267, 0.0872, 0.5825], ["O", 0.6715, 0.4386, 0.0973], ["O", 0.9465, 0.9688, 0.9908], ["O", 0.7722, 0.3511, 0.9029], ["O", 0.035, 0.357, 0.9518], ["O", 0.0951, 0.9379, 0.7022], ["B", 0.5721, 0.8782, 0.239], ["Hf", 0.3537, 0.6159, 0.5609], ["O", 0.9382, 0.4619, 0.1681], ["O", 0.1979, 0.5643, 0.9227], ["O", 0.4115, 0.6008, 0.1488], ["O", 0.2069, 0.6723, 0.7572], ["O", 0.7946, 0.3877, 0.3726], ["Hf", 0.078, 0.5031, 0.0293], ["B", 0.9457, 0.5508, 0.8039], ["O", 0.1862, 0.5786, 0.5836], ["O", 0.2034, 0.6279, 0.304], ["Hf", 0.6713, 0.2422, 0.3777], ["O", 0.893, 0.2594, 0.065], ["O", 0.7787, 0.7687, 0.369], ["O", 0.4474, 0.7758, 0.9941], ["O", 0.6545, 0.1501, 0.8868], ["B", 0.5338, 0.1302, 0.5955], ["B", 0.5591, 0.7165, 0.7208], ["O", 0.4557, 0.8888, 0.2185], ["B", 0.2895, 0.851, 0.443], ["O", 0.3895, 0.5249, 0.4176], ["O", 0.9827, 0.0666, 0.5283], ["O", 0.3725, 0.3159, 0.7621], ["O", 0.617, 0.9523, 0.9183], ["O", 0.3865, 0.3296, 0.5678], ["O", 0.8201, 0.149, 0.3943], ["O", 0.0564, 0.289, 0.3051], ["O", 0.6076, 0.6298, 0.0744], ["O", 0.7252, 0.0771, 0.0447], ["B", 0.7582, 0.4474, 0.8494], ["B", 0.6637, 0.0529, 0.9501], ["B", 0.138, 0.6008, 0.6886], ["Hf", 0.7021, 0.2712, 0.0421], ["O", 0.3933, 0.5018, 0.681], ["O", 0.3345, 0.7712, 0.4999], ["B", 0.9797, 0.2584, 0.9783], ["Hf", 0.1482, 0.077, 0.539], ["O", 0.1254, 0.9932, 0.8958], ["B", 0.705, 0.4621, 0.4012], ["O", 0.2476, 0.3599, 0.3467], ["B", 0.1578, 0.2781, 0.358], ["O", 0.7308, 0.9269, 0.4945], ["O", 0.618, 0.7364, 0.8067], ["O", 0.9911, 0.803, 0.8131], ["B", 0.4939, 0.2814, 0.2015], ["Hf", 0.8181, 0.9533, 0.1222], ["O", 0.6012, 0.4015, 0.4271], ["B", 0.4286, 0.2859, 0.8598], ["O", 0.5009, 0.6996, 0.6352], ["O", 0.8879, 0.6079, 0.3075], ["O", 0.2344, 0.9452, 0.4714], ["O", 0.2823, 0.8183, 0.3148], ["O", 0.2868, 0.9637, 0.7706], ["O", 0.3915, 0.1844, 0.8955], ["O", 0.4346, 0.3811, 0.2221], ["B", 0.659, 0.1407, 0.7671], ["O", 0.7326, 0.2476, 0.2152], ["O", 0.7938, 0.9606, 0.2999], ["O", 0.5386, 0.2404, 0.1031], ["B", 0.2226, 0.6624, 0.871], ["B", 0.1712, 0.9621, 0.7906], ["B", 0.3324, 0.7852, 0.0135], ["O", 0.6124, 0.1665, 0.5174], ["O", 0.7064, 0.5783, 0.404], ["O", 0.1914, 0.4489, 0.1282], ["Hf", 0.9059, 0.2948, 0.2364], ["O", 0.605, 0.8743, 0.3452], ["O", 0.5262, 0.3471, 0.8881], ["O", 0.844, 0.4968, 0.7802], ["O", 0.7584, 0.1204, 0.7095], ["Hf", 0.8312, 0.0201, 0.5868]]}, "notes_on_the_results": {"known_limit": "Against 12 measured cases on GaN and SiC, ten of this method's conduction edges were within about 0.8 eV, as often high as low. MgO's was about 3 eV too low, and that of an oxide of Al and Ti 1.5 eV too high. So a change in the barrier for electrons between insulators was no better than predicting none. "}, "run_times": ["r²SCAN and HSE06 on the channel's crystal in our DFT code (4 atoms): 11 s on 16 vCPUs (Intel Xeon).", "melt, quench and vibrations of the glass with PET-MAD, 6 runs (114 atoms): 2,106 to 2,471 s each on 4 vCPUs (AMD EPYC).", "r²SCAN relaxation of the glass in our DFT code, 6 runs (114 atoms): 298 to 547 s each on 16 vCPUs (AMD EPYC).", "levels of the glass in our DFT code, once with HSE06 and twice with dielectric-dependent PBE0, 6 runs (114 atoms): 301 to 802 s each on 16 vCPUs (AMD EPYC, Intel Xeon).", "melt and quench of the insulator on the channel with PET-MAD, 10 runs (299 atoms): 786 to 2,031 s each on 16 vCPUs (AMD EPYC, Intel Xeon).", "r²SCAN relaxation of the stack in our DFT code, 10 runs (389 atoms): 421 to 1,405 s each on 16 vCPUs (AMD EPYC, Intel Xeon)."]}